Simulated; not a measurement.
{"formula": "Cu2AgSn", "space_group": "Fm-3m", "property": "relaxed structure and formation energy", "method": {"name": "r²SCAN", "program": "dft", "known_error": "On alloys and other crystals with few anions or none in our tests, it missed measured formation enthalpies by 0.05 eV per atom and volumes by 1.5% on average. Its competing phases and elements may have used any of our builds. Put on one zero, their energies agreed within 0.13 meV per atom in nine of ten, but about one magnetic run in fifty ended in another state."}, "notes": ["A learned potential took the relaxation's first steps, and DFT finished it. No distortion of lower symmetry was looked for, except any that an order of spins or orbitals brings, so the crystal may be unstable against one.", "The values with spin–orbit coupling rest on a further run, with no atom moved. All the others leave it out.", "The hull is built from a list of measured and predicted phases of these elements, in the same method. Most of those were relaxed by a learned potential and then loosely by DFT, which in a few left the potential's cell as it was.", "In our tests the cohesive energies of 22 transition metals missed by 0.4 eV per atom on average, and a compound carries its elements' errors in proportion.", "The states at the Fermi level are averaged over about 0.1 eV.", "The formation energy is relative to fcc Cu, fcc Ag and grey Sn.", "Our list of phases has no other structure of this formula, so none was compared.", "r²SCAN puts grey tin, the reference for Sn, about 0.1 eV per atom too far below white tin, the metal (against the real difference in Mehl et al., arXiv:2010.07168). So a metal's formation energy can be about 0.1 eV too high for each Sn atom, as our fit to measured intermetallics also finds, with a wide scatter. That changes its energy above the hull only where elemental Sn is a competing phase."], "values": {"formation_energy_eV_per_atom": 0.1, "energy_above_hull_meV_per_atom": 100, "cohesive_energy_eV_per_atom": 3.38, "band_gap_eV": 0.0, "states_at_fermi_level_per_eV_per_atom": 0.21, "unenhanced_sommerfeld_coefficient_mJ_per_K2_per_mol_of_atoms": 0.5, "density_g_per_cm3": 9.39, "volume_Å3_per_atom": 15.64, "magnetic_order": "none", "formation_energy_with_spin_orbit_eV_per_atom": 0.102, "band_gap_with_spin_orbit_eV": 0.0, "states_at_fermi_level_with_spin_orbit_per_eV_per_atom": 0.21, "dimensions_of_bonding": 3, "is_polar": false, "nearest_neighbours_Å": {"Cu–Ag": 2.73, "Cu–Sn": 2.73}, "neighbours": {"Cu": "4 Sn at 2.73 Å, 4 Ag at 2.73 Å and 6 Cu at 3.15 Å", "Ag": "8 Cu at 2.73 Å and 6 Sn at 3.15 Å", "Sn": "8 Cu at 2.73 Å and 6 Ag at 3.15 Å"}, "lowest_mixture_of_other_formulas": [{"formula": "Cu", "share_of_atoms": 0.5}, {"formula": "Ag", "share_of_atoms": 0.25}, {"formula": "Sn", "share_of_atoms": 0.25}], "energy_above_that_mixture_meV_per_atom": 100}, "structure": {"cell": {"a": 6.301}, "sites": [["Cu", "8c", 0.25, 0.25, 0.25], ["Ag", "4a", 0, 0, 0], ["Sn", "4b", 0.5, 0.5, 0.5]], "relaxed_in": "r²SCAN", "before_relaxation": {"source": "a calculated one from the Alexandria database", "space_group": "Fm-3m", "cell": {"a": 6.387}, "sites": [["Cu", "8c", 0.25, 0.25, 0.25], ["Ag", "4a", 0, 0, 0], ["Sn", "4b", 0.5, 0.5, 0.5]]}}, "notes_on_the_results": {"notes": ["No lower state came from starting with parallel spins."]}, "run_times": {"relaxation_and_ground_state": ["The learned potential PET-MAD, first guess at the structure, which DFT may not use (4 atoms): 8 s on 4 vCPUs (Intel Xeon).", "r²SCAN single point, 4 runs (4 atoms): from 2 s (8×8×8 k-mesh, spin-polarised, light settings) to 5 s (8×8×8 k-mesh, light settings) on 4 vCPUs, summing to 15 s.", "r²SCAN relaxation, 2 runs (4 atoms): 5 s (9×9×9 k-mesh, 4 steps) and 7 s (15×15×15 k-mesh, 2 steps) on 4 vCPUs (AMD EPYC).", "r²SCAN single point with band energies (4 atoms, 9×9×9 k-mesh, bands at 132 k-points): 7 s on 4 vCPUs (Intel Xeon).", "r²SCAN single point with density of states (4 atoms, 13×13×13 k-mesh): 5 s on 4 vCPUs (AMD EPYC).", "r²SCAN+SOC single point with density of states (4 atoms, 13×13×13 k-mesh): 13 s on 16 vCPUs (Intel Xeon).", "Together these used 6.6 vCPU-minutes."]}}